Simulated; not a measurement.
{"series": "Knocking Hf, kicked with one shared ligand, off monoclinic HfO₂, along the normal", "what_changes": "the face and its ending, and with them the slab", "about": "These values are gathered from the members' own records, and the series may have further members that aren't given here. A pair of members is compared in the methods that have both. The methods disagree on it if two put it in opposite orders, each by more than any stated margin, and it's otherwise too close to tell if one is within that margin. Signs are counted likewise. A percentage is null where the mean size is within the margin. Agreement between methods doesn't show that they're right.", "quantities": [{"quantity": "the least kick that takes it off, in eV", "methods_and_checks": ["Molecular dynamics in r²SCAN in VASP, on few k-points, with each threshold found to within 3%. Where surfaces are compared, each has one site, chosen for its few bonds to the host, and beside a foreign atom if any is. It needn't be the easiest site. A group's atoms all get the same velocity, and the threshold for a recoil of just one of them could be quite different. A sample was searched again in other functionals. Three thresholds in r²SCAN were checked against electron-beam damage. A threshold's largest part is the energy to free an atom, which was checked by 24 elements' cohesive energies, without zero-point or spin–orbit terms. In r²SCAN those are a mean of 0.36 eV (6%) off, and the differences between elements 0.51 eV (25%), of which 94% have the right sign. The three thresholds meet the marks that were set beforehand, and those differences miss theirs, of 20%. Neither check has a surface of this sort, so it's unchecked."], "members": [{"member": "aminated monoclinic HfO₂(001), with 3.8 bridging NH₂ and 3.8 bridging OH per nm²: Hf(NH₂) from atom 100, with 6 bonds to Hf and O", "note": "HfO(NH₂)(OH) leaves. Its own record lists doubts.", "r²SCAN": 14.4}, {"member": "chlorinated monoclinic HfO₂(-111), with 2.3 terminal Cl and 6.9 bridging Cl per nm²: HfCl from atom 105, with 8 bonds to Cl, Hf and O", "note": "HfCl₂O leaves. Its own record lists doubts.", "r²SCAN": 21.7}, {"member": "fluorinated monoclinic HfO₂(-111), with 18.3 F per nm²: HfF from atom 102, with 7 bonds to F, Hf and O", "note": "HfF₂O leaves. Its own record lists doubts.", "r²SCAN": 21.7}, {"member": "fluorinated monoclinic HfO₂(001), with 7.6 bridging F per nm²: HfF from atom 88, with 6 bonds to F, Hf and O", "note": "HfF₂O leaves. Its own record lists doubts.", "r²SCAN": 14.0}]}, {"quantity": "the frozen removal energy, in eV", "methods_and_checks": ["In VASP, on few k-points. The energy to take the kicked atoms far away with every atom frozen, theirs and the slab's, as single points on the r²SCAN structure. The slab and the free atoms are each neutral, and each the lowest that a few starting spins led to. The other methods start from r²SCAN's electronic states, and only rVV10 has long-range dispersion. Nothing relaxes, so it's more than a desorption energy. It can't be measured."], "members": [{"member": "aminated monoclinic HfO₂(001), with 3.8 bridging NH₂ and 3.8 bridging OH per nm²: Hf(NH₂) from atom 100, with 6 bonds to Hf and O", "note": "Its own record lists doubts.", "r²SCAN": 20.36, "r²SCAN+rVV10": 20.84, "PBEsol": 20.17, "RPBE": 17.55, "HSE06": 20.44}, {"member": "chlorinated monoclinic HfO₂(-111), with 2.3 terminal Cl and 6.9 bridging Cl per nm²: HfCl from atom 105, with 8 bonds to Cl, Hf and O", "note": "Its own record lists doubts.", "r²SCAN": 18.97, "r²SCAN+rVV10": 19.51, "PBEsol": 18.78, "RPBE": 16.14, "HSE06": 19.01}, {"member": "fluorinated monoclinic HfO₂(-111), with 18.3 F per nm²: HfF from atom 102, with 7 bonds to F, Hf and O", "note": "Its own record lists doubts.", "r²SCAN": 19.29, "r²SCAN+rVV10": 19.74, "PBEsol": 19.13, "RPBE": 16.54, "HSE06": 19.04}, {"member": "fluorinated monoclinic HfO₂(001), with 7.6 bridging F per nm²: HfF from atom 88, with 6 bonds to F, Hf and O", "note": "Its own record lists doubts.", "r²SCAN": 20.68, "r²SCAN+rVV10": 21.08, "PBEsol": 20.73, "RPBE": 18.03, "HSE06": 20.53}], "agreement": {"margin": 0.1, "all methods": {"on_each_member's_sign": {"agree": 4, "disagree": 0}, "on_each_pair's_order": {"agree": 4, "disagree": 0, "too_close_to_tell": 2}}, "r²SCAN+rVV10 against r²SCAN": {"on_each_member's_sign": {"agree": 4, "disagree": 0}, "on_each_pair's_order": {"agree": 6, "disagree": 0}, "mean_difference": 0.468, "mean_absolute_difference_as_percent_of_the_mean_size": 2.4, "mean_absolute_difference_in_changes_between_members_as_percent_of_their_mean_size": 7.3}, "PBEsol against r²SCAN": {"on_each_member's_sign": {"agree": 4, "disagree": 0}, "on_each_pair's_order": {"agree": 6, "disagree": 0}, "mean_difference": -0.122, "mean_absolute_difference_as_percent_of_the_mean_size": 0.7, "mean_absolute_difference_in_changes_between_members_as_percent_of_their_mean_size": 12.1}, "RPBE against r²SCAN": {"on_each_member's_sign": {"agree": 4, "disagree": 0}, "on_each_pair's_order": {"agree": 6, "disagree": 0}, "mean_difference": -2.76, "mean_absolute_difference_as_percent_of_the_mean_size": 13.9, "mean_absolute_difference_in_changes_between_members_as_percent_of_their_mean_size": 9.7}, "HSE06 against r²SCAN": {"on_each_member's_sign": {"agree": 4, "disagree": 0}, "on_each_pair's_order": {"agree": 4, "disagree": 0, "too_close_to_tell": 2}, "mean_difference": -0.07, "mean_absolute_difference_as_percent_of_the_mean_size": 0.7, "mean_absolute_difference_in_changes_between_members_as_percent_of_their_mean_size": 19.0}}}]}